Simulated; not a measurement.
{"formula": "Cr3B4", "space_group": "Immm", "property": "relaxed structure and ground state", "method": {"name": "r²SCAN+rVV10", "program": "dft", "in_general": "The crystal is relaxed with density functional theory in a plane-wave PAW code, using r²SCAN+rVV10, with spin. That is r²SCAN, a meta-GGA functional, with the nonlocal rVV10 term for dispersion forces. DFT starts from a learned potential's guess (PET-MAD or PET-OMat) where that lies near the starting structure, and from the starting structure too where the guess goes far. A few collinear magnetic orders are tried wherever a moment survives, and the relaxation keeps the starting symmetry unless such an order lowers it. All this is at 0 K, for perfectly ordered crystals, without zero-point energy, spin–orbit coupling or a Hubbard U.", "caveats": ["In our tests, without rVV10, r²SCAN made most magnetic metals' net moments too large, a few by over half. A weak moment can be several times too large, and even a large one may not be real.", "r²SCAN puts the magnetic metals Cr, Fe and Co too low in energy beside many of their compounds, so one that has been made can seem unstable, most of all where that element is among its competing phases. In our tests, the formation energies of CoSb, Co₂P, Zr₂Co, HfCo₂, FeGe, FeSi and Cr₃Si lay about 0.1 to 0.2 eV per atom above measured ones, but those of Pt's alloys with Cr or Fe (CrPt₃, FePt, FePt₃ and Fe₃Pt) lay about as far below."]}, "notes": ["r²SCAN puts the magnetic metals Cr, Fe and Co too low in energy beside many of their compounds, so one that has been made can seem unstable, most of all where that element is among its competing phases. In our tests, the formation energies of CoSb, Co₂P, Zr₂Co, HfCo₂, FeGe, FeSi and Cr₃Si lay about 0.1 to 0.2 eV per atom above measured ones, but those of Pt's alloys with Cr or Fe (CrPt₃, FePt, FePt₃ and Fe₃Pt) lay about as far below.", "In our tests, without rVV10, r²SCAN made most magnetic metals' net moments too large, a few by over half. A weak moment can be several times too large, and even a large one may not be real."], "structure": {"cell": {"a": 2.923, "b": 2.982, "c": 12.864}, "sites": [["Cr", "2a", 0, 0, 0], ["Cr", "4j", 0.5, 0, 0.1855], ["B", "4i", 0, 0, 0.4338], ["B", "4j", 0.5, 0, 0.3593]], "relaxed_in": "r²SCAN+rVV10", "starting_structure": "a measured one from the Crystallography Open Database", "before_relaxation": {"space_group": "Immm", "cell": {"a": 2.952, "b": 2.986, "c": 13.02}, "sites": [["Cr", "2a", 0, 0, 0], ["Cr", "4j", 0.5, 0, 0.1861], ["B", "4i", 0, 0, 0.4351], ["B", "4j", 0.5, 0, 0.3607]]}}, "values": {"volume_Å3_per_atom": 8.01, "density_g_per_cm3": 5.9, "formation_energy_eV_per_atom": -0.395, "cohesive_energy_eV_per_atom": 5.6, "band_gap_eV": 0.0, "magnetic_order": "antiferromagnetic", "net_spin_moment_μB_per_formula_unit": 0.0, "largest_atomic_spin_moment_μB": 1.52}, "measured": ["Measured at an unlisted temperature: a = 2.952 Å, b = 2.986 Å and c = 13.020 Å (Acta Chemica Scandinavica, 1961; COD 1511725). The relaxed volume is 2.3% smaller. In the measured cell, the relaxed fractional coordinates put every atom within 0.02 Å of its measured place."], "notes_on_the_results": {"notes": ["Relaxed Cr₃B₄: space group Immm, 7 atoms in the primitive cell, 8.01 Å³ per atom, 5.90 g/cm³", "Neighbours: Cr1 has 12 B (8 at 2.25 and 4 at 2.35 Å) and 8 Cr (4 at 2.80, 2 at 2.92 and 2 at 2.98 Å). Cr2 has 7 B (2 at 2.14, 4 at 2.17 and 1 at 2.24 Å) and 10 Cr at 2.67 to 2.98 Å. B1 has 3 B (1 at 1.70 and 2 at 1.75 Å) and 6 Cr (2 at 2.14 and 4 at 2.25 Å). B2 has 2 B at 1.75 Å (113° apart) and 7 Cr (4 at 2.17, 1 at 2.24 and 2 at 2.35 Å).", "Formation energy: −0.395 eV per atom, from antiferromagnetic bcc Cr (space group Im-3m) and α-rhombohedral B (space group R-3m).", "Cohesive energy: 5.60 eV per atom, from free atoms. The elements' own are Cr 3.75, B 6.30.", "Magnetism: antiferromagnetic, with no net moment. Spins are opposed in half of the Cr2–Cr2 pairs at 2.67 Å and in half of the Cr1–Cr2 pairs at 2.80 Å. The moments within atomic spheres, whose radii are about 0.4 of each atom's shortest bond and so grow with it, are Cr1 ±1.52, Cr2 ±0.89 μB.", "This is the lowest state found from 17 collinear starts. On the structure relaxed from parallel spins, rougher runs with fewer k-points give the states these energies in meV per Cr, by the share of pairs that are opposed: this order (half of Cr2–Cr2 at 2.66 Å, half of Cr1–Cr2 at 2.80 Å, half of Cr1–Cr1 at 2.95 Å and all of Cr2–Cr2 at 4.75 Å), −17.3; half of Cr2–Cr2 at 2.66 Å, half of Cr1–Cr2 at 2.80 Å, all of Cr1–Cr1 at 2.95 Å and all of Cr2–Cr2 at 4.75 Å, −3.4; parallel (0.5 to 1.5 μB on Cr), 0; all of Cr2–Cr2 at 2.66 Å, all of Cr1–Cr2 at 2.80 Å, none of Cr1–Cr1 at 2.95 Å and none of Cr2–Cr2 at 4.75 Å (0.3 to 1.6 μB on Cr), +6.0. With each relaxed and with the full k-points, this state lies 21 meV per Cr below parallel spins. The list leaves out further states, from +5.1 up.", "This order strains the crystal by up to 0.4%, which is averaged out in the structure above.", "Band gap (r²SCAN+rVV10): none, so it is a metal. The density of states at the Fermi level, averaged over about 0.1 eV, is 0.48 per eV per atom."]}, "run_times": {"this_calculation": ["r²SCAN+rVV10 single point, 7 runs (7 atoms): from 5 s to 12 s (both of those: 512 k-points, spin-polarised, light settings) on 4 vCPUs (AMD EPYC), summing to 54 s.", "r²SCAN+rVV10 single point, 12 runs (spin-polarised): from 4 s (14 atoms, 288 k-points, light settings) to 12 s (14 atoms, 972 k-points) on 16 vCPUs (AMD EPYC), summing to 77 s.", "r²SCAN+rVV10 relaxation, 6 runs: from 5 s (7 atoms, 675 k-points, 7 steps) to 29 s (14 atoms, 405 k-points, spin-polarised, 9 steps) on 16 vCPUs (AMD EPYC), summing to 79 s.", "r²SCAN+rVV10 single point, 2 runs (7 atoms, 576 k-points, spin-polarised, light settings): 25 to 55 s each on 4 vCPUs (AMD EPYC).", "r²SCAN+rVV10 single point, 3 runs (14 atoms, 288 k-points, spin-polarised, light settings): 10 to 43 s each on 16 vCPUs (AMD EPYC), summing to 82 s.", "r²SCAN+rVV10 relaxation (7 atoms, 576 k-points, spin-polarised, 10 steps): 2.4 min on 16 vCPUs (AMD EPYC).", "r²SCAN+rVV10 single point with band energies (14 atoms, 972 k-points, bands at 575 k-points, spin-polarised): 18 s on 16 vCPUs (AMD EPYC).", "Together these used 1.9 vCPU-hours."]}}